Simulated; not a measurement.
{"formula": "K3Pb2NpTe6", "space_group": "C2/m", "property": "Bader charges", "method": {"name": "r²SCAN+rVV10, with Bader's analysis of the density", "program": "our DFT code", "known_error": "In our tests on over 100 crystals, our DFT code's and VASP's mean charges of an element differed by 0.01 e in the median, and by about 0.3 e at most, in perchlorates, where our DFT code's match a calculation with all the electrons."}, "notes": ["A Bader charge is not an oxidation state: in a salt it's usually smaller, and in an alloy it also counts how the atoms share the space.", "Our own script averages the atoms' charges, and gives any maximum of the density on a bond between two like atoms of a non-metal or metalloid to those atoms.", "Electrons between the atoms, as in an electride, count as an atom's unless the density has a maximum there.", "The values leave out spin–orbit coupling.", "The remaining notes are on the crystal's structure and ground state.", "A partly filled 5f shell has several states in r²SCAN, and a calculation can end in one that is up to 0.1 eV per atom above the lowest, with another gap and another ranking of the magnetic orders. In our tests, r²SCAN's volumes for metals with moments on uranium, plutonium or americium ran from 6% too small to 15% too large.", "The ground state's moments on neptunium are the spins alone, without the orbital moments that spin–orbit coupling brings. The real moments on neptunium, and their order, may be quite different, and in many such metals they vanish.", "r²SCAN+rVV10 can give a metal moments that are too large, or that the real one lacks, and can choose the wrong order."], "caution": "The crystal's structure or ground state is in some doubt; see the notes after the results.", "values": {"mean_charges_e": {"K": 0.79, "Pb": 0.79, "Np": 1.72, "Te": -0.94}, "mean_basin_volumes_Å3": {"K": 22.7, "Pb": 27.3, "Np": 22.4, "Te": 49.1}}, "structure": {"cell": {"a": 7.926, "b": 13.705, "c": 8.515, "beta": 108.04}, "sites": [["K", "2a", 0, 0, 0], ["K", "4g", 0, 0.3258, 0], ["Pb", "4h", 0, 0.1653, 0.5], ["Np", "2d", 0, 0.5, 0.5], ["Te", "4i", 0.2562, 0, 0.7166], ["Te", "8j", 0.2294, 0.3412, 0.7137]], "relaxed_in": "r²SCAN+rVV10", "starting_structure": "a calculated one from the Alexandria database"}, "ground_state": {"method": "r²SCAN+rVV10", "program": "our DFT code", "energy_above_hull_meV_per_atom": 35, "magnetic_order": "antiferromagnetic", "kind_of_order_is_decided_in_this_method": false}, "notes_on_the_results": {"notes": ["The remaining notes are on the crystal's structure and ground state.", "The magnetic order is undecided, since the lowest states are too close to rank with confidence.", "The ground state's Fermi level lies about 0.3 eV below a gap of about 0.7 eV, with 2 holes between them for every 24 atoms. DFT can miss strong correlation in the 5f bands of neptunium, so the real states at the Fermi level may be quite different."]}, "run_times": {"this_property": ["Our DFT code, r²SCAN+rVV10 single point with Bader charges (24 atoms, 120 k-points, spin-polarised): 15 min on 16 vCPUs (Intel Xeon)."]}}